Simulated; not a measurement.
{"formula": "LiMg4Os2H13", "space_group": "P6_3/mmc", "property": "point defect", "of": {"defect": "Mg on Os's site"}, "method": {"name": "HSE06 supercell at one k-point, with the atoms held where r²SCAN left them after a search in PBEsol, and corrected for its size", "program": "VASP 6.6.1, with our DFT code for the band gap and the permittivities, and pydefect 0.10.1 for the correction"}, "notes": ["Charges from +2 to −2 were calculated, in a supercell of 160 atoms whose images lie 9.4 Å apart. There, at one mean-value k-point, away from Γ, VASP relaxed 17 defect structures with PBEsol, and then, with r²SCAN, the best at each charge that the defect held. A relaxation stops, often at its first step in the second functional, once it is predicted to gain under 4 meV more in the first or 8 meV in the second, and that gain is counted. One that runs out of steps may have up to 50 meV left. The size correction (after Kumagai and Oba) uses a static permittivity of 8.5 to 18.9 by axis.", "An electron that might trap itself beside it wasn't sought. This Mg has no valence electron left to give once the defect's charge is 0, so at +2 the further holes are on the host's atoms. Only the nearest neighbours are listed, so longer bonds may be left out.", "In such a compound of Os, HSE06's gap may be too wide as well as too narrow, and the levels' depths err with it.", "The remaining notes are on the crystal's structure and ground state.", "The gap in r²SCAN is typically 20 to 30% too narrow, by our tests.", "With spin–orbit coupling a gap in r²SCAN is usually too narrow, so it needn't be nearer the real one than the gap without."], "structure": {"cell": {"a": 4.696, "c": 18.359}, "sites": [["Li", "2c", "1/3", "2/3", 0.25], ["Mg", "4e", 0, 0, 0.1493], ["Mg", "4f", "1/3", "2/3", 0.5525], ["Os", "4f", "1/3", "2/3", 0.1046], ["H", "2b", 0, 0, 0.25], ["H", "12k", 0.1648, 0.3296, 0.0514], ["H", "12k", 0.4992, 0.9984, 0.1604]], "relaxed_in": "r²SCAN", "starting_structure": "a calculated one from the Materials Project"}, "values": {"host_band_gap_eV": 4.59, "stable_charges": [2, 0], "transition_levels": [{"charges": "+2/0", "above_valence_band_eV": 2.46, "below_conduction_band_eV": 2.13}]}, "ground_state": {"method": "r²SCAN", "program": "our DFT code", "energy_above_hull_meV_per_atom": 0, "magnetic_order": "none"}, "notes_on_the_results": {"notes": ["VASP then ran HSE06 on three of the defect's structures and on the perfect cell, with the atoms held. Those are the states that were stable in r²SCAN or might become so, and the hybrid hasn't tested any other charge. The valence-band top is the perfect cell's highest level, moved by r²SCAN's step from its k-point to the true top, and the gap of 4.6 eV is HSE06's by our DFT code. These values leave out spin–orbit coupling, which narrows the ground state's gap by 0.13 eV.", "As the Fermi level rises through the gap, the defect's charge goes from +2 to 0. (+2/0) lies 2.46 eV above the valence-band top and 2.13 eV below the conduction-band bottom. It takes more than one electron at once (negative U), and there the charge +1 lies 0.90 eV higher. No negative state was found to be stable in the gap.", "Counting from the valence-band top, the study from r²SCAN's energies, in the same gap, has (+2/0) at 2.50 eV.", "At a charge of 0, it has 6 H at 1.78 to 1.85 Å, where Os had 6 H at 1.69 Å, and 4 H atoms have moved 0.7 to 0.8 Å off their sites. At a charge of +2, it has 5 H at 1.81 Å, where Os had 6 H at 1.69 Å (of which 1 H is now 2.54 Å away), and 2 H atoms have moved 1.5 to 1.8 Å off their sites."], "on_the_method": {"known_error": "This sort of defect wasn't checked systematically, but donors' levels deeper than 0.1 eV were 0.3 eV from measured ones on average, and anion vacancies' 0.5 eV."}}, "run_times": {"this_property": ["Our DFT code, HSE06 single point with band energies (40 atoms, 16 k-points, bands at 1 k-point): 35 s on 16 vCPUs (AMD EPYC).", "Our DFT code, r²SCAN single point with band energies (40 atoms, 72 k-points, bands at 4 k-points): 14 s on 4 vCPUs (AMD EPYC).", "Our DFT code, r²SCAN DFPT Γ-point phonons, permittivity and Born charges with their ground state (40 atoms, 50 k-points, further k-points of its own for the field's response): 68 s on 16 vCPUs (AMD EPYC).", "pydefect, finite-size charge corrections, 18 runs: 2 to 4 s each on 4 vCPUs (AMD EPYC), summing to 51 s.", "Its runs, timed or not, include those on the perfect crystal, and the semilocal search for the defect's structures."]}}